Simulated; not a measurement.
{"formula": "Gd4VO4Se4", "space_group": "C2/m", "property": "magnetic ordering temperature, exchange couplings and magnons", "method": {"name": "r²SCAN fit to collinear orders' energies, with a classical Monte Carlo", "program": "The DFT code and UppASD 6.0.2", "known_error": "On insulators in our tests, it came within a quarter of the measured ordering temperature for 8 of 17, and was mostly too high."}, "notes": ["These values belong to the calculated collinear order, which may well not be the real one, and another order would have others.", "The couplings are from the energies of collinear orders, with the relaxed crystal held. 24 runs were made, in cells of up to 26 atoms. The k-meshes have 36 to 81 points.", "The model leaves out anisotropy, which can hold a collinear order against a small gain.", "The Curie–Weiss temperature is much rougher than an ordering temperature, and can have the wrong sign where couplings compete.", "A coupling's neighbours are the number of such pairs that an atom of its first site has, on average.", "An element's sites are numbered as they come in the structure.", "The remaining notes are on the crystal's structure and ground state.", "r²SCAN can choose the wrong magnetic order, or give one to a crystal that really has none."], "caution": "Some of these results are doubtful; see the notes after them.", "values": {"curie_temperature_K": null, "mean_field_temperature_K": null, "curie_weiss_temperature_K": -18, "model_keeps_the_order": false, "magnon_bandwidth_meV": null, "mean_spins_with_what_they_induce_μB": {"Gd1": 7.0, "Gd2": 7.0, "V": 1.0}, "chief_couplings": [{"pair": "Gd1–V", "distance_Å": 3.43, "neighbours": 1, "spins": "opposed", "J_meV": -0.72}, {"pair": "Gd1–Gd1", "distance_Å": 3.61, "neighbours": 2, "spins": "parallel", "J_meV": -1.15}, {"pair": "Gd1–Gd1", "distance_Å": 3.77, "neighbours": 2, "spins": "parallel", "J_meV": -0.7}, {"pair": "Gd2–Gd2", "distance_Å": 3.69, "neighbours": 1, "spins": "parallel", "J_meV": 0.61}, {"pair": "Gd2–Gd2", "distance_Å": 3.77, "neighbours": 2, "spins": "parallel", "J_meV": -0.59}, {"pair": "Gd2–Gd2", "distance_Å": 5.28, "neighbours": 2, "spins": "parallel", "J_meV": 0.29}, {"pair": "Gd1–Gd2", "distance_Å": 3.71, "neighbours": 2, "spins": "opposed", "J_meV": -0.7}, {"pair": "Gd1–Gd2", "distance_Å": 3.82, "neighbours": 1, "spins": "opposed", "J_meV": -0.74}, {"pair": "Gd1–Gd2", "distance_Å": 4.77, "neighbours": 1, "spins": "opposed", "J_meV": 0.09}, {"pair": "Gd1–Gd2", "distance_Å": 5.37, "neighbours": 2, "spins": "opposed", "J_meV": -0.09}, {"pair": "Gd1–Gd2", "distance_Å": 6.08, "neighbours": 2, "spins": "opposed", "J_meV": -0.29}, {"pair": "V–V", "distance_Å": 3.77, "neighbours": 2, "spins": "parallel", "J_meV": 4.26}]}, "structure": {"cell": {"a": 15.911, "b": 3.774, "c": 9.574, "beta": 118.22}, "sites": [["Gd", "4i", 0.2228, 0, 0.3226], ["Gd", "4i", 0.4757, 0, 0.6705], ["V", "2a", 0, 0, 0], ["O", "4i", 0.0503, 0, 0.2162], ["O", "4i", 0.318, 0, 0.5917], ["Se", "4i", 0.1161, 0, 0.6327], ["Se", "4i", 0.3812, 0, 0.9836]], "relaxed_in": "r²SCAN", "starting_structure": "a calculated one from the Open Quantum Materials Database"}, "ground_state": {"method": "r²SCAN", "program": "dft", "energy_above_hull_meV_per_atom": 0, "magnetic_order": "ferrimagnetic", "kind_of_order_is_decided_in_this_method": false}, "notes_on_the_results": {"notes": ["They are fitted to E = −Σ J e·e over pairs of unit vectors, so a positive J favours parallel spins. There are 16 couplings, out to 6.1 Å, which take in those of longer bonds. Of the couplings, 4 are too small to tell from none, and taken as none. The fit misses the energies by 0.06 meV per spin, where those energies span 2.9 meV per spin. So large a misfit could hide weak couplings that matter, so the results are rough.", "All of one atom's couplings add up to: Gd1 −0.18, Gd2 +2.83, V +9.96 meV. In such a sum each counts as positive where it favours this order. In the model, parallel spins lie 2.8 meV per spin above this order, with the structure held.", "Cooled in UppASD, the model ends in a spiral or canted state, 0.40 meV per spin below this order. That gain is 21.0% of the cooled state's energy. In that state the Gd1–Gd1 pairs at 3.61 Å that are parallel in this order have a mean cosine of −0.16, and the Gd1–Gd2 pairs at 3.71 Å that are opposed in this order have a mean cosine of −0.04.", "In a classical Monte Carlo (UppASD) the cooled state orders at 5.5 K, against 33 K in mean field. Since that state isn't the collinear order that was calculated, neither of its temperatures is given as a value. In one direction its order has next to no stiffness, since its layers or chains are hardly coupled or since couplings cancel, and a lone layer or chain of such spins never quite orders. So the Monte Carlo's figure is only an estimate: the temperature at which the order spreads across the finite sample that was simulated, or across one of its layers. Whether and where the real crystal orders would depend on its anisotropy and on quantum fluctuations, which are left out. In a ferrimagnet the Curie–Weiss temperature describes only the susceptibility far above the transition, and says little about the transition itself.", "With the same couplings, quantum spins that all had one S would have mean-field and Curie–Weiss temperatures (S + 1)/S times as large as these classical ones. But the model's moments differ in size, and if the real spins do too, no such factor holds.", "The remaining notes are on the crystal's structure and ground state.", "The magnetic order is undecided, since the lowest states are too close to rank with confidence.", "Without a U, the gap in r²SCAN of a compound with moments on an open d shell can be several times too narrow."]}, "run_times": {"this_property": ["r²SCAN single point, 6 runs (13 atoms, 81 k-points, spin-polarised): 42 to 98 s each on 4 vCPUs (Intel Xeon), summing to 6.6 min.", "r²SCAN single point, 18 runs (26 atoms, spin-polarised): from 14 s (36 k-points) to 80 s (48 k-points) on 16 vCPUs, summing to 12 min.", "UppASD, classical Heisenberg Monte Carlo temperature scan with the model's ground state (5 spins and 28 couplings per cell, supercells of some thousands of spins): 34 s on 16 vCPUs (AMD EPYC).", "Together these used 3.8 vCPU-hours."]}}